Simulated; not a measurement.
{"formula": "LiVS2", "space_group": "P-3m1", "property": "surface energy and work function", "of": {"face": "(0 0 0 1)", "termination": "half a plane of Li, with S at 1.64 Å beneath it as cut"}, "method": {"name": "r²SCAN on a slab", "program": "dft", "known_error": "In our r²SCAN tests on four faces of Fe and Ni, work functions were 0.25 to 1.0 eV too low, and Fe's mean surface energy matched measurement; other magnets' are untested."}, "notes": ["The slab was started in the crystal's magnetic order, and no other was tried at the face.", "The surface stress is rough: in our test on one face of a metal, it went from 0.8 to 1.9 N/m with the mesh and the thickness.", "The moments are sizes, for each element's outermost atoms, however deep those lie. Each is within a sphere whose radius is about 0.4 of its atom's shortest bond, so a change in that bond at the face changes the value by that alone.", "The cut leaves half of one plane on each side, and a face that ends in a whole plane can have very different values.", "The cut breaks 29.0 Li–S (2.58 to 2.59 Å) bonds per nm², for the two new faces together.", "The slab is bare and stoichiometric. A learned potential (PET-OMat) chose its cut and starting positions, from which r²SCAN relaxed it, with its middle held. A reconstruction may have been missed, and no other thickness was tried.", "The remaining notes are on the crystal's structure and ground state.", "r²SCAN can give a metal moments that are too large, or that the real one lacks, and can choose the wrong order."], "caution": "Some of these results are doubtful; see the notes after them.", "values": {"surface_energy_J_per_m2": 0.67, "work_function_eV": 2.7, "tensile_surface_stress_averaged_over_directions_N_per_m": -0.3, "outer_atoms_move_out_from_slab_middle_A": {"Li": -0.43}, "moment_within_spheres_of_topmost_atoms_μB": {"V": 1.62}, "their_moment_within_spheres_in_the_crystal_μB": {"V": 1.62}}, "structure": {"cell": {"a": 3.454, "c": 6.105}, "sites": [["Li", "1a", 0, 0, 0], ["V", "1b", 0, 0, 0.5], ["S", "2d", "1/3", "2/3", 0.2693]], "relaxed_in": "r²SCAN", "starting_structure": "a measured one from the Crystallography Open Database", "slab": {"atoms": 16, "thickness_A": 12.2, "surface_cell": {"a": 3.42, "b": 6.03, "gamma": 90.0}}}, "ground_state": {"method": "r²SCAN", "program": "dft", "energy_above_hull_meV_per_atom": 0, "magnetic_order": "antiferromagnetic", "kind_of_order_is_decided_in_this_method": false}, "notes_on_the_results": {"notes": ["Relaxed in a learned potential, the crystal itself gains a little by distorting, which may have lowered this surface energy by up to 0.05 J/m².", "The remaining notes are on the crystal's structure and ground state.", "The magnetic order is undecided, since the states that were compared may fill their orbitals differently.", "In its magnetic order, a distortion strains the crystal by up to 1.0%, which is averaged out in the structure that is given.", "The ground state's bands, in r²SCAN, touch or overlap only slightly, and that functional can close a real gap."]}, "run_times": {"this_property": ["The learned potential PET-OMat, first guess at the structure, which DFT may not use (8 atoms): 11 s on 4 vCPUs (AMD EPYC).", "The learned potential PET-OMat, screening and relaxations of candidate slabs, 4 runs (at most 96 atoms): from 45 s (1 face) to 2.8 min (12 faces) on 16 vCPUs (AMD EPYC), summing to 5.8 min.", "r²SCAN relaxation in a fixed cell, 4 runs (spin-polarised, cell with vacuum): from 74 s (16 atoms, 66 k-points, 6 steps) to 4.2 min (32 atoms, 36 k-points, 6 steps) on 16 vCPUs (Intel Xeon), summing to 12 min.", "r²SCAN single point, 7 runs (spin-polarised): from 27 s (8 atoms, 1,584 k-points) to 3.4 min (32 atoms, 64 k-points, cell with vacuum) on 16 vCPUs (Intel Xeon), summing to 11 min.", "r²SCAN single point with band energies (32 atoms, 64 k-points, bands at 20 k-points, spin-polarised, cell with vacuum): 4.2 min on 16 vCPUs (Intel Xeon).", "Together these used 8.9 vCPU-hours.", "These runs were for 4 cuts of its faces together."]}}